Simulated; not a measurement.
{"formula": "C10H16CuIN4S2", "space_group": "C2/c", "property": "Bader charges", "method": {"name": "r²SCAN+rVV10, with Bader's analysis of the density", "program": "our DFT code", "known_error": "In our tests on over 100 crystals, our DFT code's and VASP's mean charges of an element differed by 0.01 e in the median, and by about 0.3 e at most, in perchlorates, where our DFT code's match a calculation with all the electrons."}, "notes": ["Sites are numbered by element in the order of the structure's list, and are given only where an element's atoms differ by 0.05 e or more.", "A Bader charge is not an oxidation state: in a salt it's usually smaller, and in an alloy it also counts how the atoms share the space.", "Our own script averages the atoms' charges, and gives any maximum of the density on a bond between two like atoms of a non-metal or metalloid to those atoms.", "The values leave out spin–orbit coupling.", "The remaining notes are on the crystal's structure and ground state.", "r²SCAN binds monovalent Cu in halides too weakly against divalent Cu and the metal, by 0.3 to 0.5 eV for each Cu atom in our tests against measurement. So it makes the real CuCl, CuBr and CuI unstable, and halides with less Cu too stable.", "r²SCAN+rVV10 puts Cu's and Ag's filled d levels too high, so such a compound's gap is typically 0.6 to 1.1 eV too narrow, and can close."], "values": {"mean_charges_e": {"N": -1.32, "H": 0.09, "Cu": 0.42, "C": 0.43, "S": -0.11, "I": -0.61}, "charges_of_unlike_sites_e": {"H1": 0.06, "H2": 0.07, "H3": 0.14, "H4": 0.07, "H5": 0.13, "H6": 0.07, "H7": 0.08, "H8": 0.07, "C1": 0.31, "C2": 0.41, "C3": 0.73, "C4": 0.39, "C5": 0.3}, "mean_basin_volumes_Å3": {"N": 10.8, "H": 6.4, "Cu": 17.5, "C": 9.5, "S": 28.7, "I": 52.6}}, "structure": {"cell": {"a": 14.984, "b": 10.61, "c": 10.969, "beta": 120.12}, "sites": [["N", "8f", 0.1164, 0.221, 0.3983], ["N", "8f", 0.1657, 0.2292, 0.2432], ["H", "8f", 0.0231, 0.1043, 0.4409], ["H", "8f", 0.0604, 0.2501, 0.535], ["H", "8f", 0.0995, 0.4205, 0.4166], ["H", "8f", 0.1503, 0.124, 0.5828], ["H", "8f", 0.1637, 0.4306, 0.2206], ["H", "8f", 0.1609, 0.1052, 0.0927], ["H", "8f", 0.1782, 0.2664, 0.0667], ["H", "8f", 0.2172, 0.322, 0.8], ["Cu", "4e", 0, 0.9105, 0.25], ["C", "8f", 0.0858, 0.1721, 0.4952], ["C", "8f", 0.1202, 0.3463, 0.3686], ["C", "8f", 0.1449, 0.1483, 0.3216], ["C", "8f", 0.1507, 0.3516, 0.2715], ["C", "8f", 0.1993, 0.1923, 0.1452], ["S", "8f", 0.1553, 0.0122, 0.8257], ["I", "4e", 0, 0.6697, 0.25]], "relaxed_in": "r²SCAN+rVV10", "starting_structure": "a measured one from the Crystallography Open Database"}, "ground_state": {"method": "r²SCAN+rVV10", "program": "our DFT code", "energy_above_hull_meV_per_atom": 179, "magnetic_order": "none"}, "notes_on_the_results": {"notes": ["The basins leave out 3% of the cell, where the density is under 0.001 electrons per bohr³."]}, "run_times": {"this_property": ["Our DFT code, r²SCAN+rVV10 single point with Bader charges (68 atoms, 60 k-points): 35 s on 16 vCPUs (AMD EPYC)."]}}